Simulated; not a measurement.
{"formula": "NiTiAsO6", "space_group": "P-31c", "property": "Bader charges", "method": {"name": "r²SCAN+U (U = 2.4 eV on Ni and 1.4 eV on Ti), with Bader's analysis of the density", "program": "our DFT code", "known_error": "In our tests on over 100 crystals, our DFT code's and VASP's mean charges of an element differed by 0.01 e in the median, and by about 0.3 e at most, in perchlorates, where our DFT code's match a calculation with all the electrons."}, "notes": ["Sites are numbered by element in the order of the structure's list, and are given only where an element's atoms differ by 0.05 e or more.", "A range is over the atoms of one site, which the magnetic order or its distortion makes unlike.", "A Bader charge is not an oxidation state: in a salt it's usually smaller, and in an alloy it also counts how the atoms share the space.", "Our own script averages the atoms' charges, and gives any maximum of the density on a bond between two like atoms of a non-metal or metalloid to those atoms.", "The remaining notes are on the crystal's structure and ground state.", "In our tests on oxides, the gap in r²SCAN with a U missed measured ones by 0.5 eV on average, and was about as often too wide as too narrow.", "r²SCAN+U can choose the wrong magnetic order, or give one to a crystal that really has none."], "caution": "The crystal's structure or ground state is in some doubt; see the notes after the results.", "structure": {"cell": {"a": 4.959, "c": 8.515}, "sites": [["Ni", "2b", 0, 0, 0], ["Ti", "2c", "1/3", "2/3", 0.25], ["As", "2d", "2/3", "1/3", 0.25], ["O", "12i", 0.0194, 0.3619, 0.6326]], "relaxed_in": "r²SCAN+U (U = 2.4 eV on Ni and 1.4 eV on Ti)", "starting_structure": "a calculated one from the Alexandria database"}, "values": {"mean_charges_e": {"Ni": 1.47, "Ti": 2.39, "As": 2.88, "O": -1.12}, "charges_of_unlike_sites_e": {"O": {"from": -1.17, "to": -1.03}}, "mean_basin_volumes_Å3": {"Ni": 8.9, "Ti": 6.8, "As": 5.8, "O": 11.5}}, "ground_state": {"method": "r²SCAN+U", "program": "our DFT code", "energy_above_hull_meV_per_atom": 169, "magnetic_order": "antiferromagnetic", "kind_of_order_is_decided_in_this_method": false}, "notes_on_the_results": {"notes": ["The remaining notes are on the crystal's structure and ground state.", "The magnetic order is undecided, since the runs disagree on how the lowest states rank.", "In its magnetic order, a distortion strains the crystal by up to 2.2% and shifts atoms by up to 0.07 Å, which is averaged out in the structure that is given."]}, "run_times": {"this_property": ["Our DFT code, r²SCAN+U single point with Bader charges (36 atoms, 300 k-points, spin-polarised): 2.7 min on 16 vCPUs (AMD EPYC)."]}}